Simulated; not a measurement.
{"formula": "RbBr", "space_group": "Fm-3m", "property": "a first look at the mean thermal expansion and, from orthorhombic up, each axis's", "method": {"name": "quasi-harmonic phonons in a learned potential, starting from the crystal as relaxed in r²SCAN+rVV10", "program": "the learned potential PET-OMat", "settings": {"potential": "PET-OMat"}, "run_in": "PET-OMat", "by_quantity": ["bulk modulus: PET-OMat, Reuss's bound at 300 K, on a structure that the potential relaxed and DFT didn't", "Grüneisen parameter, linear thermal expansion: PET-OMat, quasi-harmonic to first order, on a structure that the potential relaxed and DFT didn't, at 300 K", "heat capacity: PET-OMat, quasi-harmonic to first order, at constant pressure, on a structure that the potential relaxed and DFT didn't, at 300 K"], "in_general": "The potential, not DFT, relaxes the crystal, whose phonons are calculated with it pulled and pushed. Grüneisen's relation gives the expansion, at the volume of 0 K. A potential's phonons can change erratically with strain. Which axis expands most is often wrong. The potential gives the forces and stresses. Our own scripts relax the crystal and take its compliance and force constants by finite differences, phonopy interpolates those, and the scripts sum over the modes.", "caveats": ["This first-order formula was chosen here over the full quasi-harmonic one because it matched measured expansions better, and this crystal may have been among those compared."]}, "notes": ["Thermal expansion, quasi-harmonic to first order, in the learned potential PET-OMat, which learned PBE. The potential itself relaxed the crystal, to 43.24 Å³ per atom, and every value here is for that structure, which DFT didn't relax. The phonons are on a dense mesh, with the crystal pulled and pushed a little. It leaves out electrons, spins, defects, melting and other changes of phase, and any anharmonicity beyond the modes' shift with strain."], "structure": {"cell": {"a": 6.847}, "sites": [["Rb", "4a", 0, 0, 0], ["Br", "4b", 0.5, 0.5, 0.5]], "relaxed_in": "r²SCAN+rVV10", "starting_structure": "a measured one from the Crystallography Open Database"}, "values": {"mean_linear_thermal_expansion_at_300_K_by_a_learned_potential_in_10⁻⁶/K": 45.6, "mean_linear_thermal_expansion_from_300_to_1000_K_by_a_learned_potential_in_10⁻⁶/K": null, "mean_Grüneisen_parameter_at_300_K_by_a_learned_potential": 1.67, "thermal_pressure_coefficient_at_300_K_by_a_learned_potential_in_MPa/K": 1.57, "Reuss_bulk_modulus_at_300_K_by_a_learned_potential_in_GPa": "9.7 (and 11.8 at 0 K without vibrations)", "heat_capacity_at_constant_pressure_at_300_K_by_a_learned_potential_in_J/(K·mol_of_atoms)": 26.4, "thermal_expansion_along_a_at_300_K_by_a_learned_potential_in_10⁻⁶/K": 45.6, "thermal_expansion_along_b_at_300_K_by_a_learned_potential_in_10⁻⁶/K": 45.6, "thermal_expansion_along_c_at_300_K_by_a_learned_potential_in_10⁻⁶/K": 45.6}, "notes_on_the_results": {"notes": ["At 300 K the mean linear coefficient is 45.6 × 10⁻⁶/K. The mean coefficient is 42.4 at 100 K, 45.1 at 200 K and 45.8 at 400 K. By 500 K its mean length has changed by over 1.7%, beyond which this first-order theory isn't trusted. At face value, and if the crystal stays solid, it gives an average of 45.9 from 300 to 1000 K, which isn't counted as a result. The modes and the stiffness are kept as at 0 K, so a real crystal's coefficient usually rises further when hot.", "At 300 K the coefficient is the mean Grüneisen parameter, 1.67, times the heat capacity, 0.94 J/(K cm³), over three times the bulk modulus, 11.5 GPa by Reuss's bound, all at the volume that zero-point motion gives at 0 K. The first two multiply to the thermal pressure coefficient, by which the pressure rises at fixed volume: 1.57 MPa/K.", "The lowest third of the modes, at 41 cm⁻¹ on average and with 58% of their kinetic energy on Rb, have a Grüneisen parameter of 0.81, and add 7.5 × 10⁻⁶/K to the mean coefficient. For the middle third (65 cm⁻¹, 54% on Br) those are 2.01 and 18.3, and for the highest (82 cm⁻¹, 54% on Br) 2.18 and 19.8.", "Zero-point motion changes the static crystal's volume by +0.68%, and warming to 300 K by a further +3.56%. That takes the bulk modulus from the static crystal's 11.8 GPa to 9.7. The heat capacity at 300 K is 24.7 J/(K·mol of atoms) at constant volume, and 26.4 at constant pressure."]}, "run_times": {"this_calculation": ["The learned potential PET-OMat, relaxation (2 atoms): 10 s on 4 vCPUs (AMD EPYC).", "The learned potential PET-OMat, relaxation, and quasi-harmonic phonons in supercells (2-atom unit cell): 24 s on 4 vCPUs (AMD EPYC).", "Together these used 2.3 vCPU-minutes."]}}